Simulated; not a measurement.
{"formula": "La2SbP", "space_group": "P4/mmm", "property": "electric field gradients and quadrupole couplings", "method": {"name": "r²SCAN+rVV10", "program": "dft", "known_error": "In our tests on 74 crystals, 83 quadrupole couplings of various elements lay typically 10% from the measured ones, and within 25% four times in five, though small ones can be far off."}, "notes": ["The gradients are for atoms at rest. Vzz is the tensor's principal value of largest size. A coupling is the size of eQVzz/h, for the isotope's tabulated quadrupole moment Q (Stone, IAEA, INDC(NDS)-0833, 2021). A site's number counts its element's sites in the structure's order.", "Spin–orbit coupling is left out, which can move the gradients at and beside Sb. In our tests it moved some heavy elements' by next to nothing, and Bi's in Bi₂Se₃ by over half."], "caution": "Some of these results are doubtful; see the notes after them.", "structure": {"cell": {"a": 4.459, "c": 6.315}, "sites": [["La", "1a", 0, 0, 0], ["La", "1d", 0.5, 0.5, 0.5], ["Sb", "1b", 0, 0, 0.5], ["P", "1c", 0.5, 0.5, 0]], "relaxed_in": "r²SCAN+rVV10", "starting_structure": "a calculated one from the Alexandria database"}, "values": {"sites": {"La1": {"Vzz_1e21_V_per_m2": -1.76, "asymmetry": 0.0, "isotope": "139La", "quadrupole_coupling_size_MHz": 8.79, "highest_NQR_line_MHz": 1.88}, "La2": {"Vzz_1e21_V_per_m2": 2.19, "asymmetry": 0.0, "isotope": "139La", "quadrupole_coupling_size_MHz": 10.9, "highest_NQR_line_MHz": 2.34}, "Sb": {"Vzz_1e21_V_per_m2": -1.04, "asymmetry": 0.0, "Vzz_axis": "along c (towards a neighbouring La)", "isotope": "121Sb", "quadrupole_coupling_size_MHz": 13.7, "highest_NQR_line_MHz": 4.1}, "P": {"Vzz_1e21_V_per_m2": 0.28, "asymmetry": 0.0}}}, "ground_state": {"method": "r²SCAN+rVV10", "program": "dft", "energy_above_hull_meV_per_atom": 93, "magnetic_order": "none"}, "notes_on_the_results": {"notes": ["By Löwdin's projections, Sb's p orbital along the axis of Vzz holds 1.30 electrons, and the two across it 1.28 each on average. These counts move charge from anions to cations, so they compare only between sites with like neighbours, and to about 0.03 electron. In our tests an imbalance of under 0.2 electron followed the gradient poorly.", "At La1, La2 and P, a coarser mesh of k-points may change the gradient by up to a quarter, or by 0.04 × 10²¹ V/m² where it is small.", "The remaining notes are on the crystal's structure and ground state.", "The ground state's bands, in r²SCAN+rVV10, touch or overlap only slightly, and that functional can close a real gap."]}, "run_times": {"this_property": ["r²SCAN+rVV10 single point with electric field gradients, 2 runs (4 atoms): 4 s (2,916 k-points) and 7 s (7,776 k-points) on 16 vCPUs (AMD EPYC).", "r²SCAN+rVV10 single point (4 atoms, 1,694 k-points): 34 s on 4 vCPUs (Intel Xeon).", "Together these used 5.2 vCPU-minutes."]}}